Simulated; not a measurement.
{"formula": "CdGeAsP", "space_group": "I2_12_12_1", "property": "dielectric response", "method": {"name": "r²SCAN perturbation theory, at 0 K", "program": "dft", "known_error": "In our tests against measurements, in r²SCAN, electronic permittivities of main-group and closed-shell compounds were typically 4% too high (65 crystals), and static ones under 20 were 4% off (85, mostly measured at room temperature)."}, "notes": ["In our tests on crystals that have gaps under 1.5 eV and no Pb or Bi, the electronic permittivity was up to 40% off.", "The indices and the reflectance, at normal incidence, hold well below the gap and above the vibrations, and the polarisability is by Clausius and Mossotti's relation. A single permittivity is a mean over directions, and the single index and the reflectance follow from the mean electronic permittivity. The principal indices are listed lowest first, and the birefringence is their spread.", "Tensors have x along a and y in the plane of a and b, and a Born tensor is that of the atom at its site's listed position, with a row for each direction of the field.", "The listed frequencies are harmonic, at Γ and transverse, with each degenerate set given once. Stability away from Γ wasn't calculated.", "The static permittivity is for a cell that keeps its shape, so it leaves out any part from a piezoelectric strain."], "caution": "Some of these results are doubtful; see the notes after them.", "values": {"static_permittivity": 14.8, "electronic_permittivity": 12.4, "ionic_permittivity": 2.43, "refractive_index": 3.52, "principal_refractive_indices": [3.494, 3.499, 3.565], "birefringence": 0.071, "reflectance_below_the_gap": 0.311, "electronic_polarisability_Å3_per_formula_unit": 18.0, "static_permittivity_tensor": [[14.8, 0, 0], [0, 14.8, 0], [0, 0, 14.9]], "electronic_permittivity_tensor": [[12.2, 0, 0], [0, 12.2, 0], [0, 0, 12.7]], "born_charges_e": [{"site": "Cd", "mean": 2.1, "tensor": [[2.25, -0.08, 0], [-0.03, 2.24, 0], [0, 0, 1.82]]}, {"site": "Ge", "mean": 2.14, "tensor": [[2.09, 0.36, 0], [-0.23, 2.12, 0], [0, 0, 2.22]]}, {"site": "As", "mean": -1.92, "tensor": [[-1.86, 0, 0], [0, -2.0, -0.08], [0, 0.05, -1.91]]}, {"site": "P", "mean": -2.32, "tensor": [[-2.48, 0, -0.2], [0, -2.36, 0], [-0.08, 0, -2.13]]}], "infrared_active_frequencies_cm-1": [54, 57, 79, 100, 113, 160, 172, 199, 201, 237, 260, 269, 272, 281, 334, 354, 355], "permittivity_that_each_adds": [0.05, 0.0, 0.05, 0.07, 0.11, 0.17, 0.11, 0.18, 0.13, 0.12, 0.06, 0.14, 0.28, 0.24, 0.35, 0.14, 0.24], "other_optical_frequencies_cm-1": [78, 195, 231, 334], "highest_polar_longitudinal_frequency_cm-1": 367}, "structure": {"cell": {"a": 5.821, "b": 5.907, "c": 11.077}, "sites": [["Cd", "4c", 0, 0.25, 0.1162], ["Ge", "4c", 0, 0.25, 0.622], ["As", "4a", 0.2748, 0, 0.25], ["P", "4b", 0.25, 0.5369, 0]], "relaxed_in": "r²SCAN", "starting_structure": "a calculated one from the Materials Project"}, "ground_state": {"method": "r²SCAN", "program": "dft", "energy_above_hull_meV_per_atom": 6, "magnetic_order": "none"}, "notes_on_the_results": {"notes": ["The k-mesh may be coarse for the vibrations. It wasn't refined further, since a small error in their forces would change the static permittivity by under 4%.", "The least direct gap is only 0.67 eV in r²SCAN, whose gaps are usually too narrow, so the electronic permittivity and the figures that follow from it may be too large. In our tests r²SCAN's ε∞ was 7% above measurement in GaAs, but 29% in Cu₂O, whose band edge has d states.", "Of the 2.43 that the ions add to the mean permittivity, 0.35 comes from the vibration at 334 cm⁻¹ (kinetic energy 71% P and 26% Ge), 0.28 from that at 272 cm⁻¹ (79% P and 12% Cd) and 0.24 from that at 355 cm⁻¹ (76% P and 24% Ge). The lowest vibration that adds 0.1 or more is at 113 cm⁻¹ (53% Ge, 31% Cd and 16% P), and adds 0.11. The polar vibrations' mean frequency, weighted by what each adds and taken over inverse squares, is 212 cm⁻¹. That leaves out those under 100 cm⁻¹, which together add only 0.10.", "The lowest optical vibration's kinetic energy is 70% Cd and 16% As, and the highest one's 76% P and 24% Ge.", "The remaining notes are on the crystal's structure and ground state.", "At its size, the gap in r²SCAN is typically 20 to 40% too narrow, by our tests, and can be under half the real one."]}, "run_times": {"this_property": ["r²SCAN DFPT Γ-point phonons, permittivity and Born charges with their ground state (8 atoms, 200 k-points, further k-points of its own for the field's response): 2.5 min on 16 vCPUs (AMD EPYC)."]}}